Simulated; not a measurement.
{"formula": "RbCo2Cl6", "space_group": "C2/c", "property": "magnetic ground state among collinear orders", "method": {"name": "r²SCAN+U+rVV10 (U = 2.3 eV on Co)", "program": "dft", "known_error": "On oxides and halides with a U in our tests, it told rightly whether a magnet has a net moment or is an antiferromagnet in 158 of 184, missed measured ordered moments by 0.3 μB on average, and gave an order to 10 of 11 that really have none. Its competing phases and elements may have used any of our builds. Put on one zero, their energies agreed within 0.13 meV per atom in nine of ten, but about one magnetic run in fifty ended in another state."}, "notes": ["The moments are spins alone, and a site's is that within a sphere whose radius is about 0.4 of its atom's shortest bond.", "A label such as Cl1 counts that element's sites, in the structure's order.", "In our tests on five chlorides and bromides, the gap in r²SCAN with a U was up to 1.5 eV too narrow."], "caution": "Some of these results are doubtful; see the notes after them.", "structure": {"cell": {"a": 12.617, "b": 12.742, "c": 6.513, "beta": 105.37}, "sites": [["Rb", "4e", 0, 0.1623, 0.25], ["Co", "8f", 0.1876, 0.4344, 0.1711], ["Cl", "8f", 0.1321, 0.0587, 0.7098], ["Cl", "8f", 0.1329, 0.299, -0.0407], ["Cl", "8f", 0.1212, 0.4204, 0.4654]], "relaxed_in": "r²SCAN+U+rVV10 (U = 2.3 eV on Co)", "starting_structure": "a calculated one from the Alexandria database"}, "values": {"magnetic_order": "antiferromagnetic", "kind_of_order_is_decided_in_this_method": true, "net_moment_μB_per_formula_unit": 0.0, "site_moments_μB": {"Co": [2.64, -2.64], "Cl1": [0.11, -0.11], "Cl2": [0.23, -0.23]}, "list_of_orders": [{"order": "the ground state's order (spins opposed in all of the Co–Co pairs at 3.66 Å, none at 4.96 Å and none at 5.60 Å)", "energy_meV_per_magnetic_atom": -21}, {"order": "spins opposed in none of the Co–Co pairs at 3.66 Å, all at 4.96 Å and none at 5.60 Å", "energy_meV_per_magnetic_atom": -9.9}, {"order": "parallel spins", "energy_meV_per_magnetic_atom": 0}, {"order": "spins opposed in all of the Co–Co pairs at 3.66 Å, all at 4.96 Å and all at 5.60 Å", "energy_meV_per_magnetic_atom": 16.3}]}, "ground_state": {"method": "r²SCAN+U+rVV10", "program": "dft", "energy_above_hull_meV_per_atom": 140}, "notes_on_the_results": {"notes": ["By their coarse meshes of k-points, the list's energies can be several meV off.", "The crystal's relaxation moved far from the starting structure.", "Spins are opposed in all of the Co–Co pairs at 3.66 Å and in none at 4.96 Å. The spins form (110) layers 1.1 to 4.3 Å apart, two up and two down.", "This is the lowest state found from 22 collinear starts. The list's distances and energies, per Co, are from rougher runs with fewer k-points, on one structure close to the final one. With the two compared states relaxed and with the full k-points, this state lies 21 meV per Co below parallel spins. The list leaves out further states, from +26 up.", "The electrons with a U may settle in several states, and this is the lowest that a search found in this cell."]}}